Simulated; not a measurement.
{"formula": "Gd2Pt3InGa4", "space_group": "Cmc2_1", "property": "Bader charges", "method": {"name": "r²SCAN, with Bader's analysis of the density", "program": "our DFT code", "known_error": "In our tests on over 100 crystals, our DFT code's and VASP's mean charges of an element differed by 0.01 e in the median, and by about 0.3 e at most, in perchlorates, where our DFT code's match a calculation with all the electrons."}, "notes": ["Sites are numbered by element in the order of the structure's list, and are given only where an element's atoms differ by 0.05 e or more.", "A Bader charge is not an oxidation state: in a salt it's usually smaller, and in an alloy it also counts how the atoms share the space.", "Our own script averages the atoms' charges, and gives any maximum of the density on a bond between two like atoms of a non-metal or metalloid to those atoms.", "Electrons between the atoms, as in an electride, count as an atom's unless the density has a maximum there.", "The values leave out spin–orbit coupling.", "The remaining notes are on the crystal's structure and ground state.", "r²SCAN can choose the wrong magnetic order in a metal."], "caution": "The crystal's structure or ground state is in some doubt; see the notes after the results.", "values": {"mean_charges_e": {"Gd": 1.61, "Pt": -1.56, "In": 0.57, "Ga": 0.22}, "charges_of_unlike_sites_e": {"Pt1": -1.55, "Pt2": -1.52, "Pt3": -1.6, "Ga1": 0.1, "Ga2": 0.38, "Ga3": 0.18, "Ga4": 0.22}, "mean_basin_volumes_Å3": {"Gd": 16.9, "Pt": 24.4, "In": 18.9, "Ga": 15.4}}, "structure": {"cell": {"a": 4.316, "b": 25.275, "c": 6.874}, "sites": [["Gd", "4a", 0, 0.017, 0], ["Gd", "4a", 0, 0.3254, 0.0171], ["Pt", "4a", 0, 0.1063, 0.7273], ["Pt", "4a", 0, 0.2697, 0.5346], ["Pt", "4a", 0, 0.4504, 0.7953], ["In", "4a", 0, 0.3756, 0.5014], ["Ga", "4a", 0, 0.1021, 0.3441], ["Ga", "4a", 0, 0.2053, 0.8305], ["Ga", "4a", 0, 0.2092, 0.2288], ["Ga", "4a", 0, 0.449, 0.1773]], "relaxed_in": "r²SCAN", "starting_structure": "a calculated one from the Open Quantum Materials Database"}, "ground_state": {"method": "r²SCAN", "program": "our DFT code", "energy_above_hull_meV_per_atom": 0, "magnetic_order": "antiferromagnetic", "kind_of_order_is_decided_in_this_method": false}, "notes_on_the_results": {"notes": ["The remaining notes are on the crystal's structure and ground state.", "The magnetic order is undecided, since the lowest states are too close to rank with confidence."]}, "run_times": {"this_property": ["Our DFT code, r²SCAN single point with Bader charges (40 atoms, 144 k-points, spin-polarised): 16 min on 16 vCPUs (AMD EPYC)."]}}